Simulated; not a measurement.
{"formula": "CsLiPaSe3", "space_group": "Cmcm", "property": "band gap", "method": {"name": "HSE06, without phonons or spin–orbit coupling", "program": "dft", "known_error": "We have no test on such magnets, and in our tests on four magnetic dioxides of actinides HSE06 missed the measured gap by 0.3 eV on average."}, "notes": ["Whether the gap is direct is judged in the zone of the magnetic cell, which is twice as large as the crystal's primitive cell and folds its bands.", "Spin–orbit coupling, which is left out, splits a partly filled f shell, and may change this gap markedly.", "The remaining notes are on the crystal's structure and ground state.", "Few compounds of Pa have been made, so a missing competing phase is likelier than usual.", "A partly filled 5f shell has several states in r²SCAN, and a calculation can end in one that is up to 0.1 eV per atom above the lowest, with another gap and another ranking of the magnetic orders.", "r²SCAN puts the filled 5f levels of protactinium too high and the empty ones too low, so the real gap may be much wider than r²SCAN's.", "r²SCAN+rVV10 can choose the wrong magnetic order, or give one to a crystal that really has none."], "caution": "The crystal's structure or ground state is in some doubt; see the notes after the results.", "values": {"band_gap_eV": 2.42, "gap_type": "direct", "least_direct_gap_eV": 2.42, "band_gap_with_spin_orbit_eV": null}, "structure": {"cell": {"a": 4.282, "b": 15.323, "c": 11.085}, "sites": [["Cs", "4c", 0, 0.2606, 0.25], ["Li", "4c", 0, 0.5406, 0.25], ["Pa", "4a", 0, 0, 0], ["Se", "4c", 0, 0.9512, 0.25], ["Se", "8f", 0, 0.3799, 0.5495]], "relaxed_in": "r²SCAN+rVV10", "starting_structure": "a calculated one from the Open Quantum Materials Database"}, "ground_state": {"method": "r²SCAN+rVV10", "program": "dft", "energy_above_hull_meV_per_atom": 0, "band_gap_eV": 0.88, "band_gap_with_spin_orbit_eV": 0.73, "magnetic_order": "antiferromagnetic"}, "notes_on_the_results": {"notes": ["HSE06 with spin–orbit coupling isn't set up here for magnets. The change that the coupling makes in r²SCAN+rVV10 would leave a gap of 2.27 eV, but what it does to this partly filled shell there needn't hold in HSE06.", "The remaining notes are on the crystal's structure and ground state.", "The ground state's moments on protactinium are the spins alone, without the orbital moments that spin–orbit coupling brings. The real moments on protactinium, and their order, may be quite different, or they may vanish.", "The ground state's band edges weren't searched for again with spin–orbit coupling, so its gap with that may be too wide."]}, "run_times": {"this_property": ["HSE06 single point with band energies, 2 runs (24 atoms, 12 k-points, bands at 7 k-points, spin-polarised): 12 to 15 min each on 32 vCPUs (Intel Xeon).", "PBEsol+U single point, 2 runs (24 atoms, 4 k-points, spin-polarised): 23 to 89 s each on 4 vCPUs (Intel Xeon).", "PBEsol+U single point (24 atoms, 4 k-points, spin-polarised): 88 s on 16 vCPUs (AMD EPYC).", "PBEsol+U search for the lowest filling of the orbitals (24 atoms, 4 k-points, spin-polarised, light settings): 8.6 min on 4 vCPUs (Intel Xeon).", "Together these used 15 vCPU-hours."]}}